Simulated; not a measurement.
{"formula": "Cu4Ga3AlSe8", "space_group": "P1", "property": "electronic permittivity and Born charges", "method": {"name": "HSE06 perturbation theory, with the ions held, on the structure from r²SCAN", "program": "dft", "known_error": "In our tests of HSE06 on 19 crystals without moments, the electronic permittivity was typically 2% from the measured one, and at worst 35% too low."}, "notes": ["The indices and the reflectance, at normal incidence, hold well below the gap and above the vibrations, and the polarisability is by Clausius and Mossotti's relation. A single permittivity is a mean over directions, and the single index and the reflectance follow from the mean electronic permittivity. The principal indices are listed lowest first, and the birefringence is their spread.", "Tensors have x along a and y in the plane of a and b, and a Born tensor is that of the atom at its site's listed position, with a row for each direction of the field. An element's sites are numbered in the structure's order.", "The structure's stability wasn't tested in HSE06.", "The remaining notes are on the crystal's structure and ground state.", "r²SCAN puts Cu's and Ag's filled d levels too high, so such a compound's gap is typically 0.6 to 1.1 eV too narrow, and can close."], "caution": "Some of these results are doubtful; see the notes after them.", "values": {"electronic_permittivity": 7.35, "refractive_index": 2.71, "principal_refractive_indices": [2.709, 2.709, 2.715], "birefringence": 0.006, "reflectance_below_the_gap": 0.213, "electronic_polarisability_Å3_per_formula_unit": 56.5, "electronic_permittivity_tensor": [[7.34, 0, 0], [0, 7.36, -0.01], [0, -0.01, 7.34]], "born_charges_e": [{"site": "Cu1", "mean": 0.88, "tensor": [[0.9, -0.01, 0.06], [-0.04, 0.85, 0.03], [-0.03, 0.02, 0.89]]}, {"site": "Cu2", "mean": 0.87, "tensor": [[0.88, -0.02, -0.06], [0.03, 0.85, 0.02], [0.02, 0.01, 0.88]]}, {"site": "Cu3", "mean": 0.88, "tensor": [[0.9, 0.06, 0.05], [-0.01, 0.84, 0.02], [-0.08, 0.03, 0.89]]}, {"site": "Cu4", "mean": 0.89, "tensor": [[0.91, -0.03, -0.03], [0.01, 0.87, 0.02], [0.07, 0.02, 0.89]]}, {"site": "Ga1", "mean": 2.68, "tensor": [[2.63, -0.16, -0.25], [0.17, 2.83, -0.11], [0.2, -0.11, 2.59]]}, {"site": "Ga2", "mean": 2.66, "tensor": [[2.59, 0.14, 0.27], [-0.14, 2.81, -0.12], [-0.27, -0.1, 2.6]]}, {"site": "Ga3", "mean": 2.7, "tensor": [[2.6, -0.02, -0.11], [0.01, 2.77, -0.08], [0.16, -0.08, 2.74]]}, {"site": "Al", "mean": 2.56, "tensor": [[2.45, 0.16, 0.32], [-0.16, 2.68, -0.1], [-0.32, -0.13, 2.56]]}, {"site": "Se1", "mean": -1.74, "tensor": [[-1.5, -0.04, -0.02], [-0.03, -1.35, 0.29], [0.01, 0.34, -2.38]]}, {"site": "Se2", "mean": -1.79, "tensor": [[-1.91, -0.59, 0.21], [-0.45, -1.81, 0.03], [0.31, 0.14, -1.65]]}, {"site": "Se3", "mean": -1.74, "tensor": [[-1.51, -0.01, -0.01], [0, -2.34, -0.37], [-0.01, -0.42, -1.38]]}, {"site": "Se4", "mean": -1.79, "tensor": [[-1.92, 0.49, -0.34], [0.51, -1.75, 0.17], [-0.17, 0.09, -1.69]]}, {"site": "Se5", "mean": -1.79, "tensor": [[-1.61, 0.01, -0.05], [-0.02, -1.4, 0.28], [0.09, 0.36, -2.37]]}, {"site": "Se6", "mean": -1.74, "tensor": [[-1.92, -0.56, 0.31], [-0.51, -1.77, 0.11], [0.28, 0.11, -1.53]]}, {"site": "Se7", "mean": -1.79, "tensor": [[-1.6, -0.03, -0.06], [0.11, -2.31, -0.33], [0.02, -0.41, -1.46]]}, {"site": "Se8", "mean": -1.75, "tensor": [[-1.9, 0.6, -0.28], [0.53, -1.77, 0.13], [-0.25, 0.11, -1.56]]}]}, "structure": {"cell": {"a": 5.605, "b": 6.813, "c": 10.452, "alpha": 89.42, "beta": 74.45, "gamma": 65.71}, "sites": [["Cu", "1a", 0, 0, 0], ["Cu", "1a", 0.1232, 0.1251, 0.6245], ["Cu", "1a", 0.4986, 0.4992, 0.4999], ["Cu", "1a", 0.6257, 0.624, 0.1252], ["Ga", "1a", 0.3736, 0.3749, 0.8749], ["Ga", "1a", 0.7487, 0.7499, 0.7501], ["Ga", "1a", 0.8751, 0.8743, 0.3748], ["Al", "1a", 0.2499, 0.2493, 0.2497], ["Se", "1a", 0.0655, 0.812, 0.5624], ["Se", "1a", 0.1893, 0.9377, 0.1865], ["Se", "1a", 0.3076, 0.0626, 0.812], ["Se", "1a", 0.435, 0.1882, 0.4369], ["Se", "1a", 0.5621, 0.3117, 0.0637], ["Se", "1a", 0.688, 0.4356, 0.6857], ["Se", "1a", 0.8131, 0.5594, 0.3124], ["Se", "1a", 0.9346, 0.6895, 0.9395]], "relaxed_in": "r²SCAN", "starting_structure": "a guess, made by putting other elements into another crystal's structure, and relaxing or resizing it with learned potentials"}, "ground_state": {"method": "r²SCAN", "program": "dft", "energy_above_hull_meV_per_atom": 1, "magnetic_order": "none"}, "notes_on_the_results": {"notes": ["Those differ slightly, which adds to the error of any difference between the runs, and can by itself fail a check.", "The field's first k-mesh was too coarse, so HSE06's response is from a finer one.", "Where the gap without exact exchange is narrow or closed, as it is here, HSE06's electronic permittivity can be far off."]}, "run_times": {"this_property": ["HSE06 single point (16 atoms, 32 k-points): 69 s on 16 vCPUs (AMD EPYC).", "HSE06 DFPT permittivity and Born charges with their ground state (16 atoms, 32 k-points): 32 min on 32 vCPUs (AMD EPYC).", "r²SCAN DFPT permittivity and Born charges with their ground state (16 atoms, 32 k-points): 5.3 min on 16 vCPUs (AMD EPYC).", "r²SCAN DFPT permittivity and Born charges with their ground state (16 atoms, 126 k-points, further k-points of its own for the field's response): 7.2 min on 16 vCPUs (AMD EPYC).", "HSE06 DFPT permittivity and Born charges with their ground state (16 atoms, 90 k-points, further k-points of its own for the field's response): 37 min on 32 vCPUs (AMD EPYC).", "Together these used 41 vCPU-hours."]}}